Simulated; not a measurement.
{"formula": "GaAl3N4", "space_group": "Pmn2_1", "property": "point defect", "of": {"defect": "N on Ga's site"}, "method": {"name": "HSE06 supercell at one k-point, with the atoms held where r²SCAN left them after a search in PBEsol, and corrected for its size", "program": "VASP 6.6.1, with our DFT code for the band gap and the permittivities, and pydefect 0.10.1 for the correction", "known_error": "This sort of defect wasn't checked systematically, but donors' levels deeper than 0.1 eV were 0.3 eV from measured ones on average, and anion vacancies' 0.5 eV."}, "notes": ["Charges from +2 to −4 were calculated, in a supercell of 64 atoms whose images lie 9.7 Å apart. There, at one mean-value k-point, away from Γ, VASP relaxed 22 defect structures with PBEsol, and then, with r²SCAN, the best at each charge that the defect held. A relaxation stops, often at its first step in the second functional, once it is predicted to gain under 4 meV more in the first or 8 meV in the second, and that gain is counted. One that runs out of steps may have up to 50 meV left. The size correction (after Kumagai and Oba) uses a static permittivity of 8.1 to 9.4 by axis.", "Only the nearest neighbours are listed, so longer bonds may be left out.", "The remaining notes are on the crystal's structure and ground state.", "The gap in r²SCAN is typically 20 to 30% too narrow, by our tests."], "caution": "Some of these results are doubtful; see the notes after them.", "structure": {"cell": {"a": 6.248, "b": 5.41, "c": 5.039}, "sites": [["Ga", "2a", 0, 0.1661, 0], ["Al", "2a", 0, 0.8314, 0.4996], ["Al", "4b", 0.2499, 0.3339, 0.4995], ["N", "2a", 0, 0.1651, 0.3899], ["N", "2a", 0, 0.8248, 0.876], ["N", "4b", 0.2444, 0.6631, 0.3758]], "relaxed_in": "r²SCAN", "starting_structure": "a calculated one from the Alexandria database"}, "values": {"host_band_gap_eV": 4.96, "stable_charges": null, "transition_levels": [{"charges": "+2/+1", "above_valence_band_eV": 1.13, "below_conduction_band_eV": 3.84}, {"charges": "+1/0", "above_valence_band_eV": 2.22, "below_conduction_band_eV": 2.74}, {"charges": "0/-1", "above_valence_band_eV": 2.54, "below_conduction_band_eV": 2.43}, {"charges": "-1/-3", "above_valence_band_eV": null, "below_conduction_band_eV": null}]}, "ground_state": {"method": "r²SCAN", "program": "our DFT code", "energy_above_hull_meV_per_atom": 2, "magnetic_order": "none"}, "notes_on_the_results": {"notes": ["VASP then ran HSE06 on seven of the defect's structures and on the perfect cell, with the atoms held. Those are the states that were stable in r²SCAN or might become so, and the hybrid hasn't tested any other charge. The valence-band top is the perfect cell's highest level, moved by r²SCAN's step from its k-point to the true top, and the gap of 5.0 eV is HSE06's by our DFT code.", "The study in r²SCAN has these doubts. The closed shell at a charge of −2 came out unstable beside a stable open one, from whose structure it wasn't started. So a lower form or spin of it may have been missed, and its energy and levels aren't settled. The hybrid ran only on its structures, so a level beside a charge of −2 isn't settled here either.", "As the Fermi level rises through the gap, the defect's charge seems to go from +2 to +1, then 0, then −1, then −3. (+2/+1) lies 1.13 eV above the valence-band top and 3.84 eV below the conduction-band bottom. (+1/0) lies 2.22 eV above the valence-band top and 2.74 eV below the conduction-band bottom. (0/−1) lies 2.54 eV above the valence-band top and 2.43 eV below the conduction-band bottom. (−1/−3) isn't settled, and came out 3.69 eV above the valence-band top and 1.27 eV below the conduction-band bottom. It takes more than one electron at once (negative U), and there the charge −2 lies 0.13 eV higher.", "Counting from the valence-band top, the study from r²SCAN's energies, in the same gap, has (+2/+1) at 1.02 eV; (+1/0) at 2.30 eV; (0/−1) at 2.45 eV; (−1/−3) at 3.70 eV. Not all of that study's levels are settled.", "At a charge of +2, it has 4 N at 1.57 Å, where Ga had 4 N at 1.95 Å. At a charge of +1, with one unpaired electron and 80% of the atoms' spin on two N, it has 3 N at 1.50 Å, where Ga had 4 N at 1.95 Å (of which 1 N is now 2.45 Å away), and lies 0.3 Å off the site. At a charge of 0, it has 3 N at 1.58 Å, where Ga had 4 N at 1.95 Å (of which 1 N is now 2.73 Å away). At a charge of −1, with one unpaired electron and 70% of the atoms' spin on one N, it has 2 N at 1.49 Å, where Ga had 4 N at 1.95 Å (of which 2 N are now 2.60 to 3.07 Å away), and lies 1.0 Å off the site. At a charge of −3, with one unpaired electron and 67% of the atoms' spin on one N, it has 1 N at 1.43 Å, where Ga had 4 N at 1.95 Å (of which 3 N are now 2.59 to 3.27 Å away), and lies 1.4 Å off the site.", "At a charge of −3, HSE06 leaves a force of 0.7 eV/Å, net of any in the perfect cell, on an atom, so that state might gain up to some tenths of an eV by relaxing.", "HSE06 often makes so wide a gap too narrow, by a few tenths of an eV or, in the widest, by over 2 eV, so levels may lie further from one edge or both than is given, and one just inside the true gap may be missed."]}, "run_times": {"this_property": ["Our DFT code, r²SCAN single point (16 atoms, 54 k-points): 5 s on 4 vCPUs (AMD EPYC).", "Our DFT code, HSE06 single point (16 atoms, 36 k-points): 19 s on 16 vCPUs (AMD EPYC).", "Our DFT code, r²SCAN single point with band energies (16 atoms, 108 k-points, bands at 4 k-points): 7 s on 4 vCPUs (AMD EPYC).", "Our DFT code, r²SCAN DFPT Γ-point phonons, permittivity and Born charges with their ground state (16 atoms, 54 k-points, further k-points of its own for the field's response): 25 s on 16 vCPUs (AMD EPYC).", "pydefect, finite-size charge corrections, 30 runs: 2 to 3 s each on 4 vCPUs (AMD EPYC), summing to 72 s.", "Its runs, timed or not, include those on the perfect crystal, and the semilocal search for the defect's structures."]}}